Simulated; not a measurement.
{"step": "RhF6* + Si* → RhF5* + SiF*", "covered_by": "Si*, 20 in the cell, or 12.6 a nm²", "face": "MnP-type RhSi(011)", "about": "Part of a network of reactions for the thermal atomic layer deposition of RhSi on itself. The slab was cut from the crystal at rev-vdW-DF2's lattice (a = 5.570, b = 3.107, c = 6.393 Å), and is 7.0 Å thick, with its lowest 50% of atoms held and Si outermost. In rev-vdW-DF2 it had the lowest surface energy of 38 endings of 9 low-index faces that aren't polar, each in its smallest cell, at chemical potentials midway between those of the film's equilibria with its two neighbouring solids. In rev-vdW-DF2's tests of this slab with Cl, CO and an adatom, a finer k-mesh than the energies' moved an energy of adsorption by up to 0.02 eV (1.2%), and more held layers by 0.05 eV (3.8%), where the percentages are of those energies' mean size. The film is taken to be this form of the crystal, though it may grow in another, or be amorphous.", "method": "Plane-wave PAW DFT in our DFT code. rev-vdW-DF2 made the structures and vibrations, from starts that learned potentials proposed, and r²SCAN+rVV10, optB88-vdW and RPBE are single points on those structures. optB88-vdW is close kin to rev-vdW-DF2, so their agreement shows little. RPBE has no dispersion, so it binds large fragments too weakly, to the slab and to each other. A star marks what is adsorbed. Energies are electronic, with no zero-point energy unless they say so. PET-MAD ran with D3 dispersion. The slab is Rh48Si48, with its lowest 48 atoms held, in a cell of 1.58 nm² by 25 Å, with a dipole correction. Its k-mesh is 2×2 shifted for structures and 2×2 shifted for energies, which are extrapolated from a Gaussian smearing of 0.2 eV. Each energy had a search for lower electronic states. rev-vdW-DF2's also tested for a magnet, and the other methods have spin only where it found one. In a bond or a structure the slab's atoms are marked (s) and the layer's (l), and z is from the slab's highest atom under the layer alone. Atoms count as bonded within 1.22 times the sum of their covalent radii plus 0.1 Å, and hollows of different stacking aren't told apart. Wavenumbers are with the slab held still, so by the reduced mass the stretch of a bond to one of its atoms is too low, by up to about half where that atom is much the lighter. The layer is held still too, so the stretch of a heavy atom's bond to one of its light atoms can be several times too low. The layer serves as the surface. Its atoms stay near their places in the lowest arrangement found in which all touch the slab, and none of the slab's moves by over about 1.8 Å. Each energy is taken against that layer alone. Whatever the equation names is added to the whole layer. Whether such a layer would form, or last at a process's temperature, isn't tested here. Each reactant and product is at its lowest found, in a cell of its own with the whole layer. But RhF6* was sought by landing the free molecule, so a lower form may lie behind a barrier. A path may pass through such a form, and the values still count from the given one.", "the_layer_alone_in_rev-vdW-DF2": {"copies_by_their_bonds": {"Si to 2 Rh and 1 Si": 8, "Si to 1 Rh and 1 Si": 7, "Si to 1 Si": 3, "Si to 2 Rh": 1, "Si to 1 Rh and 2 Si": 1}, "contacts_of_bonding_length_between_copies": {"Si–Si": 27}}, "search": "The learned potential PET-MAD began 36 scans and 80 guesses with the bonds half made, and refined the lowest.", "known_errors": ["Against 15 barriers of small molecules on Ru, Rh, Ir and NiAl, derived from measurements (three are those of functionals that match molecular beams, one of them RPBE), the mean absolute error was 0.41 eV (46% of the mean size) in rev-vdW-DF2, 0.50 (55%) in r²SCAN+rVV10, 0.35 (39%) in optB88-vdW and 0.16 (18%) in RPBE. On average rev-vdW-DF2 put the 7 from the gas 0.56 eV (77%) too low, the 5 splittings on the surface 0.29 eV (31%) too low and the 3 recombinations 0.28 eV (22%) too high. In rev-vdW-DF2, 29 differences between them of over 0.2 eV (0.87 on average) were 58% off, and 86% had the right sign. So rev-vdW-DF2 missed our pass mark (0.2 eV and 25%, with differences under 50% off and 85% right in sign). RPBE met it. Trends between faces are barely tested. No measured case had a halogen, a precursor or a large ligand, or was on Mo or a silicide.", "In all 26 whole reactions that were checked against tabulated enthalpies (of metal halides, carbonyls and RuO₄), all four methods put the way from the gaseous precursor to the film too far uphill, by a mean 1.6 to 1.9 eV a molecule (47% to 57% of the mean size). Their spread doesn't show this error, and how it's shared among the steps is unknown.", "That check is of clean faces. Among spectators only two values were checked, water's binding among O on Ru and CO's barrier to burning among O on Rh (with 0.44 of a layer, against the measured 0.5), and the mean absolute error was 0.18 eV (20% of the mean size) in rev-vdW-DF2, 0.33 (37%) in r²SCAN+rVV10, 0.18 (21%) in optB88-vdW and 0.27 (30%) in RPBE. These are too few for a pass.", "A lower arrangement may exist. A fragment that is no step's reactant has seldom had such a start.", "Of 161 random states and tops on covered faces, a search twice as long from another seed found one lower by over 0.1 eV for 29 (18%), by 1.12 eV at most, and only a higher one for 25. It found one for 1 of the 2 that had none.", "In 14 random cases with no spin in the narrower cells, VASP's r²SCAN+rVV10 gave the saddles' heights over their two ends within 0.008 eV of this program's on average (1.0% of their mean size), and 0.04 eV at worst."], "outcome": "Its barrier is unknown, which doesn't show that the step is slow. The search with the potential found no path from these reactants to these products.", "notes": ["The equation's Si* is a further atom on the whole layer, which is often bound more weakly than the layer's own, and its coverage isn't the layer's. Handing the same piece to the layer's own atoms is another step, the plain splitting.", "RhF6* is taken as it lands from the gas, with no full bond from its Rh to the slab. A form with one may be much lower, and may be the one in which it lands on another face."], "doubts": ["Some of these results are doubtful; see the notes after them."], "notes_on_the_results": {"doubts": ["RhF6* moves an atom of the slab or the layer by 1.25 Å, so it doesn't simply lie on the face as that was cut.", "In rev-vdW-DF2 1 of 2 starts of RhF6* didn't stay as they were. The lowest of those became RhF4* + 2 F*, 2.05 eV below the given state, which may be short-lived.", "On PET-MAD 40 of 112 starts of RhF6* broke up, so it may split as it lands. Its state is only the lowest that stayed whole.", "Si* moves an atom of the slab or the layer by 1.24 Å, so it doesn't simply lie on the face as that was cut."]}, "run_times": ["a search for a fragment's layers with the learned potential PET-MAD (132 atoms): 6,828 s on 16 vCPUs (AMD EPYC).", "anneals by molecular dynamics, and relaxations with a learned potential, and not DFT (116 atoms): 104 s on one shared H100.", "relaxations with a learned potential, and not DFT (116 atoms): 1 s on one shared H100.", "rev-vdW-DF2 relaxation of a slab in our DFT code, 4 runs (116 atoms): 104 to 206 s each on 16 vCPUs (AMD EPYC).", "rev-vdW-DF2 single point on a slab in our DFT code, with a search for lower electronic states (116 atoms): 335 s on 16 vCPUs (AMD EPYC).", "a search for a fragment's poses with the learned potential PET-MAD (123 atoms): 1,816 s on 16 vCPUs (Intel Xeon).", "a search for a step's saddles with the learned potential PET-MAD (124 atoms): 2,519 s on 16 vCPUs (AMD EPYC)."]}